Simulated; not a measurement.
{"formula": "LaPdCuAl", "space_group": "R3m", "property": "plasma frequency and Fermi velocity", "method": {"name": "r²SCAN", "program": "The DFT code and BoltzTraP2 26.3.1", "known_error": "In our tests on 28 metals, its plasma frequencies missed the measured ones by 13% in the median and were mostly too high, most of all in the magnets Fe and FeSn, at 1.7 and 2.6 times the measured."}, "notes": ["BoltzTraP2 interpolated the bands from 264 irreducible k-points. The sums over the Fermi surface are at 300 K, without spin–orbit coupling. The plasma frequency is Drude's, unscreened. All electrons are taken to have one mean free path λ, which isn't calculated. Correlations that make electrons heavier are left out."], "structure": {"cell": {"a": 4.363, "c": 14.98}, "sites": [["La", "3a", 0, 0, 0], ["Pd", "3a", 0, 0, 0.1994], ["Cu", "3a", 0, 0, 0.8004], ["Al", "3a", 0, 0, 0.4995]], "relaxed_in": "r²SCAN", "starting_structure": "a calculated one from the Alexandria database"}, "values": {"plasma_frequency_eV": 4.93, "rms_fermi_velocity_1e5_m_per_s": 5.53, "resistivity_times_mean_free_path_1e-16_ohm_m2": 12.8, "lowest_plasma_frequency_eV": 3.12, "highest_plasma_frequency_eV": 5.62, "resistivity_times_mean_free_path_along_best_axis_1e-16_ohm_m2": 10.2, "resistivity_times_mean_free_path_along_worst_axis_1e-16_ohm_m2": 26.4}, "ground_state": {"method": "r²SCAN", "program": "dft", "energy_above_hull_meV_per_atom": 37, "magnetic_order": "none"}, "notes_on_the_results": {"notes": ["The plasma frequency is 5.62 eV in the ab plane and 3.12 along c, with a root mean square of 4.93. On their own k-mesh, these sums have 0.63 states per eV and atom at the Fermi level.", "The resistivity times λ is 10.2 × 10⁻¹⁶ Ω m² in the ab plane and 26.4 along c, with a harmonic mean of 12.8."]}, "run_times": {"this_property": ["r²SCAN single point with band energies, 3 runs (4 atoms, 675 k-points): from 11 s (bands at 146 k-points) to 21 s (bands at 320 k-points) on 4 vCPUs (AMD EPYC), summing to 50 s.", "BoltzTraP2, band interpolation and Boltzmann transport, 2 runs (4 atoms, 3 bands): 8 s (264 irreducible k-points) and 10 s (146 irreducible k-points) on 4 vCPUs (Intel Xeon).", "Together these used 4.5 vCPU-minutes."]}}